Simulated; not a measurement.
{"formula": "SrFeNiAs2", "space_group": "I-4m2", "property": "magnetocrystalline anisotropy and orbital moments", "method": {"name": "r²SCAN with spin–orbit coupling, in the projected form, by second variation, summed by tetrahedra", "program": "dft", "known_error": "On 20 ferromagnetic metals in our tests, given their measured structures and orders, it had the measured easy direction for 16 and the anisotropy constant within a factor of two for 10, but another order can reverse its sign. r²SCAN has no unique form for spins that can tilt. On 60 random magnets with small cells, in the DFT code but with smearing, older PAW data and coarser k-meshes, the spin–orbit part in its multicollinear form, which we trust less, differed from the projected form's by a median of 21%, and had the other sign for 6. In the projected form, second variation came within 10% of self-consistent runs for 56 of the 58 of those that had both."}, "notes": ["In the calculated order, spins are opposed in all of the Fe–Fe pairs at 4.02 Å and in none at 5.68 Å. The real crystal's pattern can be another.", "The anisotropy is for 0 K, and includes the dipolar energy. We haven't tested the orbital moments against measurements.", "The remaining notes are on the crystal's structure and ground state.", "r²SCAN can give a metal moments that are too large, or that the real one lacks, and can choose the wrong order."], "values": {"anisotropy_constant_MJ_per_m3": -0.39, "anisotropy_energy_meV_per_magnetic_atom": -0.23, "easy_plane_at_right_angles_to": "c", "direction_is_clear_of_the_k_point_error": true, "orbital_moments_μB": {"spins along c": {"Fe": 0.046, "Ni": 0.001}, "spins along [110]": {"Fe": 0.065, "Ni": -0.006}}}, "structure": {"cell": {"a": 4.017, "c": 11.758}, "sites": [["Sr", "2a", 0, 0, 0], ["Fe", "2c", 0, 0.5, 0.25], ["Ni", "2d", 0, 0.5, 0.75], ["As", "4e", 0, 0, 0.3563]], "relaxed_in": "r²SCAN", "starting_structure": "a calculated one from the Open Quantum Materials Database"}, "ground_state": {"method": "r²SCAN", "program": "dft", "energy_above_hull_meV_per_atom": 0, "magnetic_order": "antiferromagnetic"}, "notes_on_the_results": {"notes": ["Spin–orbit coupling is added to the collinear state by second variation. In r²SCAN the spin moments within atomic spheres are Fe ±2.68 μB.", "The spins lie in the plane at right angles to c. Along c they cost 0.233 meV per magnetic atom more, so K = −0.394 MJ/m³, to within about 0.010 from the k-points and how they are summed. The order has less symmetry than the crystal, and this is for the domain whose spins are reversed by the shortest step along [1 −1 1] and kept by that along [111].", "In meV per magnetic atom, the energy along [110] less that along c is made of −0.243 from spin–orbit coupling in second variation with smearing, −0.002 from removing the smearing and +0.011 from the dipolar fields between the atoms (without a sample's shape). Half the change in each element's spin–orbit energy is Sr −0.014, Fe −0.112, Ni −0.069, As −0.046. That splits what two elements cause together equally between them, and would add up to the first part if second order were exact.", "Orbital moments are means over a site's atoms, projected on orthogonalised (Löwdin) atomic orbitals, in second variation, and positive where parallel to the atom's spin.", "The dipolar part is summed over the spin density of the run without spin–orbit coupling. It leaves out each atom's field on itself, taking an atom to be all the points that lie nearest to it.", "In its projected form, r²SCAN sees the spin density only along the direction that is being tested, so a tilt of the spins away from that direction has no exchange field.", "The finest k-mesh has 2,400 points. The directions' energies are summed on it by tetrahedra, which have no smearing but converge more slowly with the k-mesh. The density, the spin and orbital moments and the elements' shares have a Gaussian smearing of 0.1 eV. The PAW data and the cutoff, of 561 eV, are the defaults of the DFT code."]}, "run_times": {"this_property": ["r²SCAN single point (10 atoms, 300 k-points, spin-polarised): 41 s on 8 vCPUs (Intel Xeon).", "NumPy and SciPy, dipolar sum over the spin density: 5 s on 8 vCPUs (Intel Xeon).", "r²SCAN single point with force-theorem magnetic anisotropy, continued from the converged state (10 atoms, 300 k-points, 2,400-point k-mesh for the non-self-consistent bands, spin-polarised): 11 min on 8 vCPUs (Intel Xeon).", "Together these used 93 vCPU-minutes."]}}